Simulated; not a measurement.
{"formula": "Rh2ZnGa", "space_group": "P4/mmm", "property": "relaxed structure and formation energy", "method": {"name": "r²SCAN", "program": "dft", "known_error": "On alloys and other crystals with few anions or none in our tests, it missed measured formation enthalpies by 0.05 eV per atom and volumes by 1.5% on average. Its competing phases and elements may have used any of our builds. Put on one zero, their energies agreed within 0.13 meV per atom in nine of ten, but about one magnetic run in fifty ended in another state."}, "notes": ["A learned potential took the relaxation's first steps, and DFT finished it. No distortion of lower symmetry was looked for, except any that an order of spins or orbitals brings, so the crystal may be unstable against one.", "The hull is built from a list of measured and predicted phases of these elements, in the same method. Most of those were relaxed by a learned potential and then loosely by DFT, which in a few left the potential's cell as it was.", "In our tests the cohesive energies of 22 transition metals missed by 0.4 eV per atom on average, and a compound carries its elements' errors in proportion.", "The states at the Fermi level are averaged over about 0.1 eV.", "The formation energy is relative to fcc Rh, hcp Zn and α-Ga."], "structure": {"cell": {"a": 2.988, "c": 5.984}, "sites": [["Rh", "2g", 0, 0, 0.2552], ["Zn", "1c", 0.5, 0.5, 0], ["Ga", "1d", 0.5, 0.5, 0.5]], "relaxed_in": "r²SCAN", "before_relaxation": {"source": "a calculated one from the Open Quantum Materials Database", "space_group": "P4/mmm", "cell": {"a": 3.022, "c": 6.057}, "sites": [["Rh", "2g", 0, 0, 0.2558], ["Zn", "1c", 0.5, 0.5, 0], ["Ga", "1d", 0.5, 0.5, 0.5]]}}, "values": {"formation_energy_eV_per_atom": -0.663, "energy_above_hull_meV_per_atom": 13, "cohesive_energy_eV_per_atom": 4.46, "band_gap_eV": 0.0, "states_at_fermi_level_per_eV_per_atom": 0.27, "unenhanced_sommerfeld_coefficient_mJ_per_K2_per_mol_of_atoms": 0.63, "density_g_per_cm3": 10.6, "volume_Å3_per_atom": 13.36, "magnetic_order": "none", "dimensions_of_bonding": 3, "is_polar": false, "nearest_neighbours_Å": {"Rh–Ga": 2.57, "Rh–Zn": 2.61}, "neighbours": {"Rh": "4 Ga at 2.57 Å, 4 Zn at 2.61 Å and 6 Rh (1 at 2.93, 4 at 2.99 and 1 at 3.05 Å)", "Zn": "8 Rh at 2.61 Å, 4 Zn at 2.99 Å and 2 Ga at 2.99 Å", "Ga": "8 Rh at 2.57 Å, 4 Ga at 2.99 Å and 2 Zn at 2.99 Å"}, "lowest_mixture_of_other_formulas": [{"formula": "Rh3ZnGa2", "space_group": "P-3m1", "share_of_atoms": 0.5, "formation_energy_eV_per_atom": -0.719, "structure_is_by_analogy": true}, {"formula": "Rh3Zn2Ga", "space_group": "P-3m1", "share_of_atoms": 0.5, "formation_energy_eV_per_atom": -0.604, "structure_is_by_analogy": true}], "energy_above_that_mixture_meV_per_atom": -2}, "notes_on_the_results": {"notes": ["The crystal lies 13 meV per atom above another structure of this formula, one from the Materials Project in space group Fm-3m. That structure has a formation energy of −0.676 eV per atom and 13.3 Å³ per atom, and is listed with 4 atoms in its primitive cell. On its own mesh of k-points, that structure's gap is zero in r²SCAN.", "No lower state came from starting with parallel spins."]}, "run_times": {"relaxation_and_ground_state": ["The learned potential PET-MAD, first guess at the structure, which DFT may not use (4 atoms): 14 s on 4 vCPUs (AMD EPYC).", "r²SCAN single point, 4 runs (4 atoms): from 5 s (576 k-points, light settings) to 9 s (576 k-points, spin-polarised, light settings) on 4 vCPUs (AMD EPYC), summing to 30 s.", "r²SCAN relaxation (4 atoms, 648 k-points, 5 steps): 10 s on 4 vCPUs (AMD EPYC).", "r²SCAN relaxation (4 atoms, 3,872 k-points, 4 steps): 11 s on 16 vCPUs (AMD EPYC).", "r²SCAN single point with band energies (4 atoms, 810 k-points, bands at 364 k-points): 12 s on 4 vCPUs (AMD EPYC).", "Together these used 7.3 vCPU-minutes."]}}